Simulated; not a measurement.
{"formula": "Mg2Cu9In", "space_group": "R-3m", "property": "plasma frequency and Fermi velocity", "method": {"name": "r²SCAN", "program": "The DFT code and BoltzTraP2 26.3.1", "known_error": "In our tests on 28 metals, its plasma frequencies missed the measured ones by 13% in the median and were mostly too high, most of all in the magnets Fe and FeSn, at 1.7 and 2.6 times the measured."}, "notes": ["BoltzTraP2 interpolated the bands from 6944 irreducible k-points. The sums over the Fermi surface are at 300 K, without spin–orbit coupling. The plasma frequency is Drude's, unscreened. All electrons are taken to have one mean free path λ, which isn't calculated. Correlations that make electrons heavier are left out."], "structure": {"cell": {"a": 4.89, "c": 24.118}, "sites": [["Mg", "6c", 0, 0, 0.3565], ["Cu", "3a", 0, 0, 0], ["Cu", "6c", 0, 0, 0.1667], ["Cu", "18h", 0.1652, 0.8348, 0.7485], ["In", "3b", 0, 0, 0.5]], "relaxed_in": "r²SCAN", "starting_structure": "a calculated one from the Alexandria database"}, "values": {"plasma_frequency_eV": 6.8, "rms_fermi_velocity_1e5_m_per_s": 8.41, "resistivity_times_mean_free_path_1e-16_ohm_m2": 9.53, "lowest_plasma_frequency_eV": 6.66, "highest_plasma_frequency_eV": 7.07, "resistivity_times_mean_free_path_along_best_axis_1e-16_ohm_m2": 9.24, "resistivity_times_mean_free_path_along_worst_axis_1e-16_ohm_m2": 9.68}, "ground_state": {"method": "r²SCAN", "program": "dft", "energy_above_hull_meV_per_atom": 61, "magnetic_order": "none"}, "notes_on_the_results": {"notes": ["The plasma frequency is 6.66 eV in the ab plane and 7.07 along c, with a root mean square of 6.80. On their own k-mesh, these sums have 0.35 states per eV and atom at the Fermi level.", "The resistivity times λ is 9.68 × 10⁻¹⁶ Ω m² in the ab plane and 9.24 along c, with a harmonic mean of 9.53."]}, "run_times": {"this_property": ["r²SCAN single point with band energies (12 atoms, 256 k-points, bands at 58 k-points): 11 s on 4 vCPUs (AMD EPYC).", "r²SCAN single point with band energies, 22 runs (12 atoms, 256 k-points): from 7 s (bands at 132 k-points) to 46 s (bands at 771 k-points) on 16 vCPUs, summing to 9.5 min.", "BoltzTraP2, band interpolation and Boltzmann transport, 5 runs (12 atoms, 8 bands): from 16 s (132 irreducible k-points) to 46 s (2,480 irreducible k-points) on 4 vCPUs (Intel Xeon), summing to 2.0 min.", "BoltzTraP2, band interpolation and Boltzmann transport (12 atoms, 8 bands, 6,944 irreducible k-points): 3.4 min on 32 vCPUs (AMD EPYC).", "Together these used 4.5 vCPU-hours."]}}